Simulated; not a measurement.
{"formula": "SrCa2F", "space_group": "Fd-3m", "property": "orbital make-up of the electronic states", "method": {"name": "r²SCAN+rVV10, with Löwdin's projections of the states", "program": "our DFT code", "known_error": "In our tests on 61 crystals, our DFT code and VASP agreed within 0.05 eV on a centre and 1 point on a share nine times in ten, but another choice of orbitals often changes a share by 10 to 60% of itself, and typically moves a centre by 0.1 eV, or by 0.3 for an early metal's d and 0.7 for a metal's p."}, "notes": ["Our DFT code projects the states on free atoms' orbitals, made orthogonal by Löwdin's method, and our own script averages over energy, so counts and shares are approximate.", "A shell's centre is the mean energy of the middle 80% of its filled states, over all its element's atoms, and its marks are the means around their 10% and 90% points. Its count includes its share of the bonds, so a formally empty shell has one too.", "What a shell has below the lowest energy that is counted, as in the 2s bands of N, O and F, is left out, so its count can be short.", "Energies are from the Fermi level, and states are counted down to −12 eV. A shell may have gaps between its marks, so its centre is a mean and needn't be a level. Weight in a distant band can pull a mark far out, and the centre too.", "Densities of states are of both spins, and are converged to about 5%, except beside narrow peaks and in dips. Those at the Fermi level are averaged over about 0.1 eV, so beside a steep edge they take in its tail.", "The rest of the states lies in shells that aren't named, such as most elements' outer s, or in no orbital, as between the atoms. Most metals' empty p shells aren't projected on, so their neighbours' counts and shares take in part of that weight.", "The empty d shells of Sr and Ca are projected on for the shares, and not for the counts.", "The d shells of Sr and Ca are wide enough to take in part of the neighbours' states, so their weight at the Fermi level can be too high."], "values": {"filled_shells": {"F 2p": {"electrons_per_atom": 5.8, "centre_eV": -8.59, "lower_mark_eV": -8.9, "upper_mark_eV": -8.3}}, "states_at_the_fermi_level_per_eV_per_atom": 0.41, "mean_states_per_eV_per_atom_in_ranges_from_the_fermi_level": {"−1.5 to 0 eV": 0.57, "−0.3 to 0 eV": 0.79, "0 to 0.3 eV": 0.56, "0 to 1.5 eV": 0.95}, "shares_at_the_fermi_level_percent": {"Sr 4d": 38, "Ca 3d": 35, "F 2p": 1, "the rest": 26}, "states_at_the_fermi_level_per_eV_per_atom_of_its_element": {"Sr 4d": 0.62, "Ca 3d": 0.29, "F 2p": 0.013}}, "structure": {"origin_choice": 2, "cell": {"a": 10.522}, "sites": [["Sr", "8a", 0.125, 0.125, 0.125], ["Ca", "16d", 0.5, 0.5, 0.5], ["F", "8b", 0.375, 0.375, 0.375]], "relaxed_in": "r²SCAN+rVV10", "starting_structure": "a calculated one from the Alexandria database"}, "ground_state": {"method": "r²SCAN+rVV10", "program": "our DFT code", "energy_above_hull_meV_per_atom": 85, "magnetic_order": "none"}, "notes_on_the_results": {"notes": ["Within 1.5 eV of the Fermi level the density of states, per eV and atom and averaged over about 0.1 eV, is highest (1.62) at the upper end of that range. Within 1.5 eV of the Fermi level it is lowest (0.31) at the lower end of that range."]}, "run_times": {"this_property": ["Our DFT code, r²SCAN+rVV10 single point with density of states, 2 runs (8 atoms, 6×6×6 k-mesh, 11×11×11 k-mesh for the density of states): 7 to 12 s each on 16 vCPUs.", "Of these, the runs added for the analysis of the shells (methods run: r²SCAN+rVV10) used 1.9 vCPU-minutes.", "Of these, the runs added for the analysis of the Fermi level (methods run: r²SCAN+rVV10) used 3.2 vCPU-minutes.", "A calculation may also rest on runs that weren't added for it."]}}